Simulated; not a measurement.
{"formula": "YBi2O4Te", "space_group": "P4/mmm", "property": "relaxed structure and formation energy", "method": {"name": "r²SCAN", "program": "dft", "known_error": "On oxides and halides in our tests, it missed measured formation enthalpies by 0.07 eV per atom and volumes by 1% on average. Its competing phases and elements may have used any of our builds. Put on one zero, their energies agreed within 0.13 meV per atom in nine of ten, but about one magnetic run in fifty ended in another state."}, "notes": ["A learned potential took the relaxation's first steps, and DFT finished it. No distortion of lower symmetry was looked for, except any that an order of spins or orbitals brings, so the crystal may be unstable against one.", "The values with spin–orbit coupling rest on a further run, with no atom moved. All the others leave it out. In our tests on four compounds of Pb, formation energies lay 0.12 eV per atom below measured enthalpies on average without the coupling, and 0.03 below with it.", "The hull is built from a list of measured and predicted phases of these elements, in the same method. Most of those were relaxed by a learned potential and then loosely by DFT, which in a few left the potential's cell as it was.", "In our tests the cohesive energies of 22 transition metals missed by 0.4 eV per atom on average, and a compound carries its elements' errors in proportion.", "Without spin–orbit coupling, which lowers free atoms of Tl, Pb, Bi and Po, the cohesive energy is too high.", "The states at the Fermi level are averaged over about 0.1 eV.", "Our list of phases has no other structure of this formula, so none was compared."], "structure": {"cell": {"a": 3.846, "c": 10.193}, "sites": [["Y", "1a", 0, 0, 0], ["Bi", "2h", 0.5, 0.5, 0.2453], ["O", "4i", 0, 0.5, 0.1358], ["Te", "1b", 0, 0, 0.5]], "relaxed_in": "r²SCAN", "before_relaxation": {"source": "a calculated one from the Alexandria database", "space_group": "P4/mmm", "cell": {"a": 3.89, "c": 10.163}, "sites": [["Y", "1a", 0, 0, 0], ["Bi", "2h", 0.5, 0.5, 0.2486], ["O", "4i", 0, 0.5, 0.1371], ["Te", "1b", 0, 0, 0.5]]}}, "values": {"formation_energy_eV_per_atom": -1.933, "energy_above_hull_meV_per_atom": 6, "cohesive_energy_eV_per_atom": 4.72, "band_gap_eV": 0.0, "states_at_fermi_level_per_eV_per_atom": 0.13, "unenhanced_sommerfeld_coefficient_mJ_per_K2_per_mol_of_atoms": 0.3, "density_g_per_cm3": 7.69, "volume_Å3_per_atom": 18.84, "magnetic_order": "none", "formation_energy_with_spin_orbit_eV_per_atom": -1.829, "band_gap_with_spin_orbit_eV": 0.0, "states_at_fermi_level_with_spin_orbit_per_eV_per_atom": 0.13, "dimensions_of_bonding": 3, "is_polar": false, "nearest_neighbours_Å": {"Bi–O": 2.22, "Y–O": 2.37, "Bi–Te": 3.76}, "neighbours": {"Y": "8 O at 2.37 Å [YO₈ cube]", "Bi": "4 O at 2.22 Å, 4 Y at 3.69 Å and 4 Te at 3.76 Å", "O": "2 Bi at 2.22 Å and 2 Y at 2.37 Å", "Te": "8 Bi at 3.76 Å"}, "shortest_distances_of_other_pairs_Å": {"Y–Y": 3.85, "Bi–Bi": 3.85}, "lowest_mixture_of_other_formulas": [{"formula": "Bi2O2Te", "space_group": "I4/mmm", "share_of_atoms": 0.469, "formation_energy_eV_per_atom": -0.953, "structure_is_from": "the Materials Project"}, {"formula": "Y6TeO12", "space_group": "R-3", "share_of_atoms": 0.297, "formation_energy_eV_per_atom": -3.401, "structure_is_from": "the Materials Project"}, {"formula": "Y3Bi5O12", "space_group": "I-43m", "share_of_atoms": 0.208, "formation_energy_eV_per_atom": -2.28, "structure_is_by_analogy": true}, {"formula": "Bi2Te3", "space_group": "R-3m", "share_of_atoms": 0.026, "formation_energy_eV_per_atom": -0.271, "structure_is_from": "the Materials Project"}], "energy_above_that_mixture_meV_per_atom": 6}, "notes_on_the_results": {"notes": ["Through its 8 O, Y shares edges with 4 Y and 8 Bi. Through its 4 O and 4 Te, Bi shares faces with 5 Bi, edges with 4 Y and 4 Bi, and corners with 8 Bi.", "The formation energy is relative to hcp Y (ferromagnetic in r²SCAN, unlike the real metal; the moments lower that metal by about 40 meV per Y atom), rhombohedral Bi, O₂ molecules and trigonal Te.", "No lower state came from starting with parallel or opposed spins. The first, coarse run had moments, which died in the relaxation."]}, "run_times": {"relaxation_and_ground_state": ["The learned potential PET-MAD, first guess at the structure, which DFT may not use (8 atoms): 10 s on 4 vCPUs (AMD EPYC).", "r²SCAN single point, 8 runs: from 5 s (8 atoms, 128 k-points, spin-polarised, light settings) to 25 s (16 atoms, 64 k-points, spin-polarised, light settings) on 4 vCPUs (AMD EPYC), summing to 86 s.", "r²SCAN relaxation, 3 runs (8 atoms): from 12 s to 13 s (both of those: 256 k-points, spin-polarised, 7 steps) on 16 vCPUs (AMD EPYC), summing to 37 s.", "r²SCAN single point with band energies (8 atoms, 294 k-points, bands at 156 k-points): 8 s on 4 vCPUs (AMD EPYC).", "r²SCAN single point with density of states (8 atoms, 128 k-points, 1,024-point k-mesh for the density of states): 13 s on 4 vCPUs (AMD EPYC).", "r²SCAN+SOC single point with density of states (8 atoms, 128 k-points, 1,024-point k-mesh for the density of states): 15 s on 16 vCPUs (AMD EPYC).", "Together these used 22 vCPU-minutes."]}}